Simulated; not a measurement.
{"formula": "Ba2Al2Ge3", "space_group": "C2/m", "property": "relaxed structure and formation energy", "method": {"name": "r²SCAN", "program": "dft", "known_error": "On alloys and other crystals with few anions or none in our tests, it missed measured formation enthalpies by 0.05 eV per atom and volumes by 1.5% on average. Its competing phases and elements may have used any of our builds. Put on one zero, their energies agreed within 0.13 meV per atom in nine of ten, but about one magnetic run in fifty ended in another state."}, "notes": ["A learned potential took the relaxation's first steps, and DFT finished it. No distortion of lower symmetry was looked for, except any that an order of spins or orbitals brings, so the crystal may be unstable against one.", "The hull is built from a list of measured and predicted phases of these elements, in the same method. Most of those were relaxed by a learned potential and then loosely by DFT, which in a few left the potential's cell as it was.", "The states at the Fermi level are averaged over about 0.1 eV.", "A label such as Ba1 counts that element's sites, in the structure's order.", "The formation energy is relative to bcc Ba, fcc Al and diamond Ge.", "Our list of phases has no other structure of this formula, so none was compared."], "structure": {"cell": {"a": 17.565, "b": 4.32, "c": 12.506, "beta": 125.3}, "sites": [["Ba", "4i", 0.1198, 0, 0.4572], ["Ba", "4i", 0.2341, 0, 0.8387], ["Al", "4i", 0.0777, 0, 0.1339], ["Al", "4i", 0.4677, 0, 0.1954], ["Ge", "4i", 0.0996, 0, 0.9451], ["Ge", "4i", 0.3602, 0, 0.7267], ["Ge", "4i", 0.4372, 0, 0.3838]], "relaxed_in": "r²SCAN", "before_relaxation": {"source": "a calculated one from the Alexandria database", "space_group": "C2/m", "cell": {"a": 17.646, "b": 4.345, "c": 12.629, "beta": 125.46}, "sites": [["Ba", "4i", 0.1178, 0, 0.4545], ["Ba", "4i", 0.2344, 0, 0.8394], ["Al", "4i", 0.0783, 0, 0.1336], ["Al", "4i", 0.4668, 0, 0.1966], ["Ge", "4i", 0.0997, 0, 0.9447], ["Ge", "4i", 0.3593, 0, 0.7259], ["Ge", "4i", 0.4352, 0, 0.3827]]}}, "values": {"formation_energy_eV_per_atom": -0.526, "energy_above_hull_meV_per_atom": 43, "cohesive_energy_eV_per_atom": 3.8, "band_gap_eV": 0.0, "states_at_fermi_level_per_eV_per_atom": 0.39, "unenhanced_sommerfeld_coefficient_mJ_per_K2_per_mol_of_atoms": 0.91, "density_g_per_cm3": 4.69, "volume_Å3_per_atom": 27.66, "magnetic_order": "none", "dimensions_of_bonding": 3, "is_polar": false, "nearest_neighbours_Å": {"Ge–Ge": 2.43, "Al–Ge": 2.58, "Ba–Ge": 3.23}, "neighbours": {"Ba1": "7 Ge at 3.32 to 3.57 Å, 3 Al (2 at 3.52 and 1 at 3.67 Å) and 1 Ba at 3.96 Å [1 more Ge at 4.21 Å]", "Ba2": "6 Ge at 3.23 to 3.43 Å, 5 Al (2 at 3.79, 1 at 3.95 and 2 at 3.96 Å) and 1 Ba at 3.96 Å", "Al1": "4 Ge (2 at 2.59, 1 at 2.60 and 1 at 2.67 Å), 1 Al at 2.85 Å and 3 Ba (1 at 3.67 and 2 at 3.79 Å) [2 more Al at 3.27 Å]", "Al2": "4 Ge (1 at 2.58, 2 at 2.60 and 1 at 2.70 Å), 2 Al at 3.27 Å and 2 Ba at 3.52 Å", "Ge1": "4 Al (3 at 2.60 and 1 at 2.67 Å) and 3 Ba (1 at 3.32 and 2 at 3.37 Å)", "Ge2": "3 Al (1 at 2.58 and 2 at 2.59 Å) and 4 Ba (1 at 3.23, 2 at 3.32 and 1 at 3.57 Å)", "Ge3": "1 Ge at 2.43 Å, 1 Al at 2.70 Å (Ge–Ge–Al 123°) and 6 Ba (2 at 3.43, 2 at 3.45 and 2 at 3.52 Å)"}, "lowest_mixture_of_other_formulas": [{"formula": "Ba3Al2Ge4", "space_group": "C2/m", "share_of_atoms": 0.643, "formation_energy_eV_per_atom": -0.611, "structure_is_by_analogy": true}, {"formula": "BaAl2Ge2", "space_group": "Pnma", "share_of_atoms": 0.357, "formation_energy_eV_per_atom": -0.495, "structure_is_from": "the Materials Project"}], "energy_above_that_mixture_meV_per_atom": 43}, "notes_on_the_results": {"notes": ["No moments survive from a start with parallel spins."]}, "run_times": {"relaxation_and_ground_state": ["The learned potential PET-MAD, first guess at the structure, which DFT may not use (14 atoms): 17 s on 4 vCPUs (AMD EPYC).", "r²SCAN single point, 2 runs (14 atoms): 19 s (96 k-points, light settings) and 38 s (36 k-points, spin-polarised) on 4 vCPUs (Intel Xeon).", "r²SCAN single point, 2 runs (14 atoms): 9 s (96 k-points, spin-polarised, light settings) and 10 s (240 k-points) on 16 vCPUs (AMD EPYC).", "r²SCAN relaxation (14 atoms, 108 k-points, 6 steps): 12 s on 16 vCPUs (AMD EPYC).", "r²SCAN single point with band energies (14 atoms, 135 k-points, bands at 168 k-points): 26 s on 16 vCPUs (Intel Xeon).", "Together these used 20 vCPU-minutes."]}}